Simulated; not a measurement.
{"formula": "Ca5In3", "space_group": "P-62m", "property": "optical response and colour of a metal", "method": {"name": "r²SCAN", "program": "dft", "known_error": "In our tests on 21 metals, its reflectance near 633 nm missed the measured one by 4 percentage points in the median, but by 19 to 28 in copper, TiN and AuAl₂, and in an earlier test by 38 in VN."}, "notes": ["The spectrum is that of independent particles, without local fields or spin–orbit coupling. The free electrons' damping isn't calculated, but taken as 0.1 eV. The transitions between bands are smeared by 0.1 eV, and their lifetimes, which would smooth peaks and dips, are left out.", "A reflectance is a flat surface's at normal incidence, and the colour is that of its mirror reflection in daylight. They and ε are means over polarisations. The film is free-standing and has that mean ε, and the sunlight is AM1.5G. The sphere is far smaller than the wavelength, and a value for a range is a mean over photon energy.", "The lowest plasmon is taken as the first energy at which ε₁ rises through zero with an ε₂ under 2, or under 5 if that zero is sharp. The strongest peak of energy loss can lie far higher. Over 8 eV ε₁ often grazes zero, so the plasmon can be many eV wide, and another zero could have counted. Its energy hasn't been tested against measurement."], "structure": {"cell": {"a": 9.004, "c": 3.437}, "sites": [["Ca", "2c", "1/3", "2/3", 0], ["Ca", "3f", 0.251, 0, 0], ["In", "3g", 0.6319, 0, 0.5]], "relaxed_in": "r²SCAN", "starting_structure": "a calculated one from the Alexandria database"}, "values": {"unscreened_plasma_energy_of_free_electrons_eV": 3.04, "least_unscreened_plasma_energy_over_polarisations_eV": 1.67, "polarisation_of_plasmon_and_onset": "along c", "lowest_plasmon_eV": 10.66, "interband_onset_eV": null, "reflectance_percent": {"450 nm": 44, "550 nm": 49, "633 nm": 60, "650 nm": 60}, "permittivity_at_633_nm": {"ε1": -6.8, "ε2": 10}, "interband_ε2": {"0.5 eV": 45, "0.75 eV": 53, "1 eV": 38, "1.25 eV": 22, "1.5 eV": 19, "2 eV": 9.3, "3 eV": 7.6, "5 eV": 5.5}, "plasmonic_quality_−ε1/ε2_at_633_nm": 0.67, "colour_CIELAB": {"L*": 76, "a*": 5, "b*": 8, "C*": 9}, "sunlight_absorbed_by_an_opaque_piece_percent": 40, "daylight_through_a_10_nm_film_percent": 44, "width_of_hyperbolic_range_eV": 0.0, "absorption_of_a_small_sphere_in_water_um2_per_um3": {"400 to 700 nm": 30, "700 to 1350 nm": 5.8}, "mean_interband_ε2_from_800_to_2500_nm": 36}, "ground_state": {"method": "r²SCAN", "program": "dft", "energy_above_hull_meV_per_atom": 31, "magnetic_order": "none"}, "notes_on_the_results": {"notes": ["The free electrons' plasma energy is 3.04 eV (1.7 across c and 4.7 along c). The plasmon is given for light polarised along c, where the crystal conducts best. With the transitions between bands, the lowest plasmon lies at 10.66 eV, where that polarisation's ε₁ rises through zero and ε₂, with the free electrons' part, is 0.22.", "Up to 8 eV, the mean ε₂ of the transitions between bands has a local peak of 53 at 0.8 eV. For light polarised along c, the ε₂ of the transitions between bands is already over 1 at 0.3 eV, the lowest energy that is looked at, so no onset is given. A clear window, in which it stays under 1 just above the plasmon, is looked for only where the plasmon lies under 5 eV.", "At 633 nm, depending on the polarisation, it reflects 63% across c and 54% along c, a contrast of 9 points.", "The absorption of a small sphere of it in water has no strong, clear peak between 0.5 and 5 eV, but rises to 90 μm² per μm³ by 5 eV. The sphere's plasmon needs ε₁ near −3.5 and a small ε₂.", "From 0.3 eV, the lowest energy that is looked at, to 0.93 eV, ε₁ is negative for one polarisation and positive for another, and that is the widest of several such stretches. But to count as hyperbolic it has to be larger in size than ε₂ in both, and no such range is 0.05 eV wide. Within that stretch it comes nearest at 0.71 eV, where ε is 40 + 43i across c and −71 + 77i along c."]}, "run_times": {"this_property": ["r²SCAN single point with independent-particle optics (8 atoms, 325 k-points, 137 bands, k·p interpolation between the k-points): 1.9 min on 4 vCPUs (AMD EPYC)."]}}